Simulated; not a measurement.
{"formula": "CaLaAgFeO6", "space_group": "Pc", "property": "refractive index and optical absorption", "method": {"name": "r²SCAN+U by independent particles, moved to HSE06's gap, without excitons, local fields, phonons or spin–orbit coupling", "program": "dft", "known_error": "We have no test on magnets, and in our tests on 54 other crystals with direct gaps over 1.2 eV, it missed the refractive index measured below the gap by 3% on average."}, "notes": ["The onsets share the error of HSE06's gap. In our tests on 44 magnetic insulators of 3d metals, HSE06 missed the measured gap, mostly an edge of absorption, by 0.7 eV on average, and was usually too wide.", "The remaining notes are on the crystal's structure and ground state.", "In our tests on oxides, the gap in r²SCAN with a U missed measured ones by 0.5 eV on average, and was about as often too wide as too narrow.", "r²SCAN+U can choose the wrong magnetic order, or give one to a crystal that really has none."], "caution": "Some of these results are doubtful; see the notes after them.", "values": {"refractive_index_at_long_wavelengths": 2.7, "electronic_permittivity": 7.29, "refractive_index_at_589_nm": 3.41, "refractive_index_at_589_nm_by_polarisation": {"at 10° from a": 3.15, "along b": 3.19, "at 27° from c": 3.86}, "birefringence_at_long_wavelengths": 0.344, "birefringence_at_589_nm": 0.707, "abbe_number": null, "onset_of_direct_absorption_at_1_per_μm_eV": 1.7, "onset_above_band_gap_eV": 0.07, "onset_of_direct_absorption_at_10_per_μm_eV": 2.01, "direct_absorption_at_589_nm_per_μm": 17, "efficiency_of_an_ideal_solar_cell_0.5_μm_thick_by_direct_absorption_percent": 28.1}, "structure": {"cell": {"a": 5.464, "b": 6.32, "c": 9.295, "beta": 127.08}, "sites": [["Ag", "2a", 0, 0.2298, 0], ["Ca", "2a", 0.2656, 0.1642, 0.7504], ["La", "2a", 0.7301, 0.3484, 0.2519], ["Fe", "2a", 0.4927, 0.2127, 0.5092], ["O", "2a", 0.1526, 0.2025, 0.2601], ["O", "2a", 0.2756, 0.389, 0.5472], ["O", "2a", 0.37, 0.0582, 0.0564], ["O", "2a", 0.6566, 0.4113, 0.9512], ["O", "2a", 0.7353, 0.1038, 0.459], ["O", "2a", 0.8583, 0.276, 0.7453]], "relaxed_in": "r²SCAN+U (U = 2.5 eV on Fe)", "starting_structure": "a calculated one from the Materials Project"}, "ground_state": {"method": "r²SCAN+U", "program": "dft", "energy_above_hull_meV_per_atom": 81, "magnetic_order": "antiferromagnetic"}, "notes_on_the_results": {"notes": ["Every transition is moved up by 0.91 eV, which makes the least direct gap 1.63 eV, as in HSE06. That is also its band gap.", "The transition across r²SCAN+U's least direct gap is weak: its Kane energy 2|p|²/m is 0.04 eV, as a mean over polarisations. That is summed over the 2 transitions within about 0.03 eV of the lowest. The first transition at that point whose mean Kane energy is 1 eV or more lies 1.37 eV higher.", "The polarisations' onsets lie close together: their spread, from where one reaches 1 per μm to where all do, is 0.06 eV.", "Up to 9 eV, the mean ε₂, smoothed by 0.1 eV, has a peak of 7.9 at 2.6 eV.", "Light of 589 nm lies above the direct gap, so the index there is the real part of a complex one, which we haven't tested and which can change fast with the wavelength. The mean index doesn't rise from 656 nm to 486, where it is 3.39 and 3.04, so it has no Abbe number.", "Sunlight (AM1.5G) offers 24.7 mA/cm² above the band gap of 1.63 eV, of which a film 500 nm thick on a mirror, with no reflection at its front, absorbs 23.0. With only the radiative loss of a perfect absorber with that gap, a film's efficiency would be 28.1%. That is as uncertain as the absorption near the edge.", "The shift exceeds the gap that it corrects, so the strength of the absorption near the edge is uncertain. Where that absorption is strong, the index is uncertain too, even at long wavelengths. In a magnet one shift for all transitions is crude, and those within an ion's own shell, which colour many such crystals, are missing. r²SCAN+U misplaces the f levels of La, so the transitions from or to them are unreliable."]}, "run_times": {"this_property": ["HSE06 single point with band energies (40 atoms, 18 k-points, bands at 7 k-points, spin-polarised): 66 s on 32 vCPUs (AMD EPYC).", "r²SCAN+U single point with independent-particle optics (40 atoms, 72 k-points, 385 bands, k·p interpolation between the k-points, spin-polarised): 6.0 min on 16 vCPUs (Intel Xeon).", "r²SCAN+U single point with independent-particle optics (40 atoms, 72 k-points, 1 k-point for the optics, 139 empty bands, spin-polarised): 1.8 min on 16 vCPUs (AMD EPYC).", "Together these used 2.7 vCPU-hours."]}}